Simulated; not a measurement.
{"material": "amorphous SiO₂/largely crystalline HfO₂ with an oxide layer of 50% Ba and 50% W", "family": "dipole layers between amorphous silica and largely crystalline hafnia", "design": {"dopant": "Ba", "codopant": "W", "share": 50}, "added_cations_1e14_per_cm2": {"Ba": 3.63, "W": 3.63}, "method": "Learned potentials made this structure. NEP89 quenched the two films, and PET-MAD relaxed them, and then, with every mass set to 25 u, melted the middle of the stack at 5000 K, held it at 3200 K for 4.5 ps, cooled it to 1400 K in 9 ps and then to 100 K, and relaxed it. r²SCAN at 500 eV (PAW, Γ point, dipole correction) then relaxed it for up to 12 steps, towards 0.12 eV/Å. Atoms tagged 0 stayed where the potentials put them, and those tagged 2 moved as one body. The undoped stacks' and crystalline oxides' values were calculated beforehand in the DFT code, with the same PAW files. A threshold shift is the vacuum step of a blank, which is the same stack with a layer of HfO₂, less this stack's.", "check_against_measurements": "This method missed its check: for six elements, differences between mean shifts were 0.32 V off, where 0.25 was allowed and predicting no change gives 0.44. That supports a large change's direction, and not its size. The other quantities are unchecked. No measured shift was compared for Ba. No measured shift was compared for W.", "limits": "There is no silicon channel, gate metal or fixed charge, and the layer was put at the interface by hand. The potentials have no explicit long-range electrostatics. PET-MAD's energies favour large dipoles more than r²SCAN's do, so it probably exaggerates differences between layers. The slab's free faces can set its gap. The melt's height is fixed by an assumed volume for each oxide, which the added thickness mostly repeats.", "note": "This is one small glass. Its step scatters from glass to glass by 0.6 to 1.2 V, depending on the layer, so only the mean of many is a prediction. A state's shares are as the DFT code divides it among the atoms, and another division would give other shares.", "zero_of_the_shifts": "The blank only adds HfO₂ to HfO₂, which should shift nothing, yet its vacuum step lies 0.26 ± 0.05 V from that of the stack with no layer, for an unknown cause. So the zero of these shifts is unsure by about that much, and those from the blank were mostly more negative than the measured ones.", "threshold_shift_of_all_cells_V": {"mean": -0.804, "standard_error": 0.086, "cells": 128, "mean_from_the_stack_with_no_layer": -0.54}, "r2SCAN": {"vacuum_step_hafnia_less_silica_eV": -1.443, "slab_gap_eV": 2.633, "highest_filled_state_shares": {"O": 0.94, "Si": 0.04, "Hf": 0.0, "Ba": 0.01, "W": 0.0}, "lowest_empty_state_shares": {"O": 0.37, "Si": 0.01, "Hf": 0.03, "Ba": 0.01, "W": 0.58}, "threshold_shift_V": -0.382, "largest_force_left_eV_per_angstrom": 0.977, "dopants": {"Ba": {"effective_coordination_number": 5.77, "oxygen_bond_angstrom": 2.693, "share_of_its_oxygens_on_Si": 0.45, "share_of_its_oxygens_on_Hf": 0.27}, "W": {"effective_coordination_number": 4.27, "oxygen_bond_angstrom": 1.818, "share_of_its_oxygens_on_Si": 0.06, "share_of_its_oxygens_on_Hf": 0.56}}, "Si_O_Si_bridges": 46, "oxygens_on_one_Si": 4, "O_O_bonds": 0}, "structure_from_the_learned_potentials": {"cell_angstrom": [10.5, 10.5, 30.0], "elements": "O Si O O O O O O Si Si O O O Si O O O Si O O Si O O O Si Si O Si Si Si Si O O O O O O Si Si O Si O Si O O O O O Si Si O O O Si O O O Si O O Si O Si O O Si Si O O O O O Hf O O O Hf O O O O O O O O O Hf O Hf O O O O O O O Hf O O O O O Hf O Hf O O O Hf O Hf Hf Hf O O O Hf O Hf Hf O O O Hf Hf O Hf O Hf O O Hf O O O Hf O Hf Hf Hf O Hf O O Ba O O O W O W O Ba O W O O O Ba O O Ba O W O O O O", "tags": "110000110001111101010001101100011000100010010101110001001001010101101000212111222211222212122122111221111212222212121111211221222122111112122111111111111111111111111111", "positions_angstrom": [[0.532, 3.801, 12.022], [0.827, 1.037, 9.204], [7.84, 9.416, 5.646], [8.157, 5.403, 7.436], [1.144, 0.239, 5.893], [3.814, 4.537, 5.634], [6.672, 9.04, 10.372], [6.629, 1.027, 9.767], [5.002, 1.686, 6.169], [2.759, 5.348, 6.596], [5.724, 2.92, 5.423], [2.55, 1.541, 11.625], [4.327, 10.376, 9.961], [3.002, 0.135, 10.92], [8.58, 8.211, 12.211], [6.051, 7.316, 12.18], [7.448, 3.324, 8.944], [9.605, 4.561, 11.411], [1.737, 1.59, 8.015], [3.108, 9.58, 12.14], [8.158, 5.497, 5.808], [0.932, 2.723, 5.695], [3.029, 6.828, 6.015], [9.444, 4.82, 9.795], [9.984, 7.7, 11.567], [9.995, 9.21, 8.699], [9.967, 8.378, 10.093], [1.666, 2.882, 11.256], [6.322, 9.556, 6.212], [4.019, 7.942, 6.631], [8.679, 4.283, 8.486], [5.146, 5.986, 10.028], [10.018, 6.106, 11.849], [1.177, 5.092, 6.495], [6.14, 9.698, 7.83], [0.122, 8.522, 5.65], [7.529, 5.444, 17.455], [4.744, 5.787, 8.493], [5.435, 4.437, 5.877], [9.903, 0.354, 8.748], [4.891, 6.361, 11.596], [5.652, 0.36, 5.552], [0.051, 3.935, 6.273], [4.887, 2.392, 12.606], [9.838, 3.474, 7.668], [5.112, 3.212, 10.067], [8.956, 8.503, 7.686], [1.675, 10.401, 10.011], [2.497, 8.183, 12.611], [6.13, 2.423, 9.093], [4.578, 7.365, 8.067], [5.369, 8.294, 5.799], [9.338, 4.465, 5.319], [6.992, 8.648, 11.937], [8.583, 6.984, 5.408], [2.973, 9.179, 6.54], [0.64, 2.35, 10.108], [1.333, 9.26, 6.497], [5.412, 1.902, 7.714], [2.662, 8.009, 14.271], [9.041, 8.372, 6.064], [6.751, 9.737, 13.056], [1.845, 1.586, 6.396], [1.824, 0.828, 19.149], [5.596, 4.886, 7.44], [4.494, 3.506, 11.581], [5.893, 10.11, 9.427], [3.397, 1.702, 5.986], [0.897, 8.118, 12.323], [3.217, 5.222, 8.179], [0.969, 8.95, 8.054], [6.674, 5.241, 5.179], [6.385, 7.765, 24.395], [9.378, 5.792, 15.49], [10.341, 6.027, 24.768], [1.227, 6.036, 20.784], [8.033, 9.744, 19.516], [9.262, 2.51, 21.054], [2.283, 9.523, 24.816], [5.088, 9.514, 24.765], [2.601, 4.268, 22.992], [10.382, 4.278, 22.805], [1.224, 9.48, 20.838], [6.96, 3.937, 19.823], [2.283, 6.017, 24.809], [7.857, 0.768, 23.004], [6.383, 0.766, 24.392], [7.529, 9.519, 24.821], [0.32, 4.16, 20.728], [10.388, 0.77, 22.808], [7.023, 4.08, 15.087], [10.333, 2.53, 24.759], [2.607, 0.768, 23.0], [2.563, 6.535, 16.804], [5.138, 7.76, 22.807], [7.86, 7.773, 23.01], [2.61, 9.472, 19.311], [6.62, 2.153, 17.562], [4.537, 0.021, 18.899], [5.131, 4.264, 22.799], [2.277, 2.522, 24.81], [6.435, 9.256, 20.651], [5.25, 0.645, 20.728], [9.234, 9.524, 21.174], [2.102, 2.568, 17.791], [10.39, 7.784, 22.816], [0.666, 1.091, 14.122], [7.854, 4.274, 22.998], [3.721, 6.017, 23.282], [7.524, 2.519, 24.81], [8.972, 6.023, 23.295], [1.134, 4.271, 24.388], [2.597, 6.057, 19.259], [5.136, 0.761, 22.804], [3.871, 9.547, 21.143], [5.086, 6.01, 24.76], [5.096, 7.773, 20.724], [8.719, 0.609, 15.341], [0.008, 7.785, 20.626], [8.074, 5.828, 19.495], [5.082, 2.518, 24.757], [1.34, 7.794, 18.978], [3.906, 7.736, 19.139], [1.139, 7.773, 24.398], [1.134, 0.772, 24.393], [3.862, 5.996, 21.13], [3.723, 9.518, 23.287], [7.529, 6.016, 24.819], [8.967, 2.523, 23.285], [6.883, 9.902, 17.787], [10.339, 9.531, 24.779], [3.718, 2.518, 23.28], [4.444, 2.498, 20.982], [6.37, 6.28, 20.432], [8.845, 7.792, 19.212], [8.296, 2.544, 19.148], [8.96, 3.036, 17.157], [6.379, 4.267, 24.387], [0.318, 0.856, 20.685], [8.976, 9.523, 23.299], [2.608, 7.77, 23.003], [5.155, 4.374, 20.548], [1.319, 2.517, 21.093], [9.198, 6.079, 21.179], [4.734, 4.272, 16.353], [0.371, 8.185, 15.929], [7.011, 1.123, 19.999], [3.395, 6.996, 11.941], [5.526, 0.751, 17.387], [1.645, 4.188, 18.984], [8.382, 4.474, 16.138], [2.669, 9.419, 17.086], [1.084, 5.042, 14.344], [2.916, 3.914, 11.216], [2.085, 8.094, 16.064], [9.685, 3.314, 14.796], [5.444, 0.232, 15.729], [0.665, 1.452, 16.893], [7.612, 8.866, 15.323], [3.998, 1.949, 17.384], [4.978, 4.921, 12.302], [7.2, 1.918, 13.094], [8.373, 3.868, 12.053], [10.164, 1.649, 15.4], [2.232, 3.658, 16.174], [9.418, 0.738, 19.106], [4.23, 4.791, 18.85], [9.442, 4.341, 19.24]]}, "structure_after_r2SCAN": {"cell_angstrom": [10.5, 10.5, 30.0], "elements": "O Si O O O O O O Si Si O O O Si O O O Si O O Si O O O Si Si O Si Si Si Si O O O O O O Si Si O Si O Si O O O O O Si Si O O O Si O O O Si O O Si O Si O O Si Si O O O O O Hf O O O Hf O O O O O O O O O Hf O Hf O O O O O O O Hf O O O O O Hf O Hf O O O Hf O Hf Hf Hf O O O Hf O Hf Hf O O O Hf Hf O Hf O Hf O O Hf O O O Hf O Hf Hf Hf O Hf O O Ba O O O W O W O Ba O W O O O Ba O O Ba O W O O O O", "tags": "110000110001111101010001101100011000100010010101110001001001010101101000212111222211222212122122111221111212222212121111211221222122111112122111111111111111111111111111", "positions_angstrom": [[0.603, 3.938, 11.814], [0.839, 1.008, 9.204], [7.84, 9.416, 5.646], [8.157, 5.403, 7.436], [1.144, 0.239, 5.893], [3.814, 4.537, 5.634], [6.784, 9.026, 10.314], [6.629, 1.021, 9.774], [5.002, 1.686, 6.169], [2.759, 5.348, 6.596], [5.724, 2.92, 5.423], [2.882, 1.639, 11.247], [4.379, 10.245, 9.848], [3.083, 0.123, 10.77], [8.608, 8.198, 12.215], [6.036, 7.382, 12.132], [7.448, 3.324, 8.944], [9.644, 4.586, 11.322], [1.737, 1.59, 8.015], [3.14, 9.692, 12.083], [8.158, 5.497, 5.808], [0.932, 2.723, 5.695], [3.029, 6.828, 6.015], [9.466, 4.907, 9.724], [9.994, 7.698, 11.521], [9.995, 9.21, 8.699], [9.924, 8.38, 10.067], [1.723, 2.866, 11.246], [6.322, 9.556, 6.212], [4.019, 7.942, 6.631], [8.679, 4.283, 8.486], [5.146, 5.961, 10.026], [10.018, 6.126, 11.818], [1.177, 5.092, 6.495], [6.14, 9.698, 7.83], [0.122, 8.522, 5.65], [8.033, 5.869, 16.794], [4.744, 5.787, 8.493], [5.435, 4.437, 5.877], [9.903, 0.354, 8.748], [4.865, 6.45, 11.557], [5.652, 0.36, 5.552], [0.051, 3.935, 6.273], [4.906, 2.641, 12.918], [9.838, 3.474, 7.668], [5.165, 3.175, 10.204], [8.956, 8.503, 7.686], [1.693, 10.355, 9.982], [2.494, 8.315, 12.544], [6.124, 2.427, 9.116], [4.578, 7.365, 8.067], [5.369, 8.294, 5.799], [9.338, 4.465, 5.319], [7.034, 8.657, 11.891], [8.583, 6.984, 5.408], [2.973, 9.179, 6.54], [0.653, 2.264, 10.173], [1.333, 9.26, 6.497], [5.412, 1.902, 7.714], [2.566, 8.102, 14.159], [9.041, 8.372, 6.064], [6.845, 9.775, 12.975], [1.845, 1.586, 6.396], [2.154, 1.159, 18.51], [5.596, 4.886, 7.44], [4.509, 3.559, 11.699], [5.954, 10.079, 9.405], [3.397, 1.702, 5.986], [0.904, 8.198, 12.196], [3.217, 5.222, 8.179], [0.969, 8.95, 8.054], [6.674, 5.241, 5.179], [6.685, 8.081, 23.712], [9.924, 6.195, 14.873], [10.641, 6.342, 24.085], [1.518, 6.431, 19.92], [8.334, 10.065, 18.852], [9.576, 2.813, 20.379], [2.583, 9.838, 24.132], [5.388, 9.83, 24.081], [2.901, 4.583, 22.308], [10.682, 4.594, 22.122], [1.53, 9.752, 20.131], [7.277, 4.268, 19.12], [2.584, 6.333, 24.126], [8.157, 1.084, 22.321], [6.683, 1.082, 23.708], [7.829, 9.835, 24.138], [0.666, 4.485, 20.061], [10.688, 1.085, 22.125], [7.593, 4.507, 14.454], [10.633, 2.846, 24.076], [2.907, 1.083, 22.317], [2.594, 6.663, 16.385], [5.438, 8.075, 22.123], [8.16, 8.088, 22.327], [2.963, 9.853, 18.642], [7.115, 2.478, 16.813], [4.886, 0.283, 18.232], [5.431, 4.58, 22.115], [2.577, 2.838, 24.127], [6.735, 9.563, 19.988], [5.561, 0.953, 20.051], [9.535, 9.847, 20.507], [2.54, 2.84, 17.159], [10.69, 8.099, 22.132], [1.104, 1.652, 13.218], [8.154, 4.589, 22.315], [4.021, 6.332, 22.598], [7.824, 2.835, 24.127], [9.272, 6.338, 22.611], [1.434, 4.587, 23.705], [2.945, 6.285, 18.416], [5.437, 1.077, 22.12], [4.171, 9.869, 20.468], [5.386, 6.326, 24.077], [5.373, 8.069, 20.045], [9.241, 0.925, 14.613], [0.27, 8.113, 19.954], [8.379, 6.134, 18.829], [5.382, 2.833, 24.074], [1.579, 8.278, 18.058], [4.151, 8.04, 18.477], [1.439, 8.088, 23.715], [1.434, 1.087, 23.71], [4.183, 6.288, 20.455], [4.023, 9.834, 22.604], [7.829, 6.331, 24.136], [9.267, 2.838, 22.602], [7.244, 10.167, 17.096], [10.639, 9.846, 24.096], [4.018, 2.834, 22.597], [4.767, 2.815, 20.288], [6.66, 6.607, 19.718], [9.173, 8.128, 18.531], [8.635, 2.868, 18.444], [9.442, 3.407, 16.571], [6.679, 4.582, 23.703], [0.625, 1.174, 20.022], [9.276, 9.838, 22.616], [2.908, 8.086, 22.32], [5.462, 4.695, 19.843], [1.619, 2.822, 20.461], [9.506, 6.441, 20.516], [5.178, 4.35, 15.398], [0.334, 8.804, 15.677], [7.275, 1.44, 19.227], [3.372, 7.105, 11.841], [5.959, 1.101, 16.788], [1.978, 4.418, 18.341], [8.938, 4.856, 15.509], [2.988, 9.756, 16.455], [1.707, 5.33, 13.761], [2.938, 3.974, 11.347], [1.973, 8.377, 16.011], [10.203, 3.712, 14.288], [5.709, 0.754, 15.119], [1.178, 1.673, 16.11], [8.347, 8.919, 15.011], [4.481, 2.352, 16.967], [4.926, 5.058, 12.359], [7.26, 1.816, 12.839], [8.425, 3.786, 11.861], [10.669, 1.989, 14.654], [2.703, 3.868, 15.536], [9.732, 1.052, 18.441], [4.569, 5.089, 18.124], [9.768, 4.675, 18.631]]}, "run_times": ["melt and quench of 2 cells with the learned potential PET-MAD, 64 runs (168 atoms): 2,217 to 6,016 s each on 4 vCPUs (AMD EPYC, Intel Xeon).", "r²SCAN relaxation, 128 runs (168 atoms): 144 to 1,282 s each on 16 vCPUs (AMD EPYC, Intel Xeon).", "HSE06 single point, 4 runs (168 atoms): 447 to 1,241 s each on 16 vCPUs (AMD EPYC, Intel Xeon)."]}